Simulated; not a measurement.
{"formula": "MgNi4Al8", "space_group": "I4/mmm", "property": "Bader charges", "method": {"name": "r²SCAN, with Bader's analysis of the density", "program": "our DFT code", "known_error": "In our tests on over 100 crystals, our DFT code's and VASP's mean charges of an element differed by 0.01 e in the median, and by about 0.3 e at most, in perchlorates, where our DFT code's match a calculation with all the electrons."}, "notes": ["Sites are numbered by element in the order of the structure's list, and are given only where an element's atoms differ by 0.05 e or more.", "A Bader charge is not an oxidation state: in a salt it's usually smaller, and in an alloy it also counts how the atoms share the space.", "Our own script averages the atoms' charges, and gives any maximum of the density on a bond between two like atoms of a non-metal or metalloid to those atoms.", "Electrons between the atoms, as in an electride, count as an atom's unless the density has a maximum there."], "values": {"mean_charges_e": {"Mg": 1.64, "Ni": -2.5, "Al": 1.04}, "charges_of_unlike_sites_e": {"Al1": 0.92, "Al2": 1.17}, "mean_basin_volumes_Å3": {"Mg": 6.0, "Ni": 22.0, "Al": 10.7}}, "structure": {"cell": {"a": 8.449, "c": 5.031}, "sites": [["Mg", "2a", 0, 0, 0], ["Ni", "8f", 0.25, 0.25, 0.25], ["Al", "8i", 0.3401, 0, 0], ["Al", "8j", 0.2782, 0.5, 0]], "relaxed_in": "r²SCAN", "starting_structure": "a calculated one from the Alexandria database"}, "ground_state": {"method": "r²SCAN", "program": "our DFT code", "energy_above_hull_meV_per_atom": 42, "magnetic_order": "none"}, "run_times": {"this_property": ["Our DFT code, r²SCAN single point with Bader charges (13 atoms, 500 k-points): 62 s on 4 vCPUs (AMD EPYC)."]}}